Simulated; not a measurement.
{"molecule": "SiBr3I", "what": "The cross section and rate for the ionisation of tribromoiodosilane by electrons, with its polarisability, in the gas", "formula": "Br3ISi", "about": "Each species is calculated as one molecule in vacuum, in its lowest form found. Molecules are chosen to fill series, and some have never been made.", "series": ["The ions of MBr3I, in the gas", "The ions of SiIX3, in the gas", "The ions of SiBr3X, in the gas", "The ions of SiBrₙI, in the gas", "The ions of SiBr₄₋ₙIₙ, in the gas"], "method": {"structure": "The lowest form found of the neutral, a singlet, from starts that the learned potential OrbMol-v2 proposed. It was relaxed in ωB97X-D3(BJ), in PySCF.", "cross_section": "The binary-encounter-Bethe (BEB) model of Kim and Rudd (Phys. Rev. A 50, 3954), a formula with no fitted constant, on the binding and kinetic energies of Hartree–Fock orbitals from PySCF 2.15.1. Those are in def2-TZVP. The level with the largest share (92%) of the orbital that ωB97X-D3(BJ)'s ion lacks is moved to ωB97M-V's vertical ionisation energy, as is any that lies above that, and the others keep Hartree–Fock's energies, which are often too deep. The rates depend strongly on those levels, so they're rougher than the peak. It's the total over all the ions that a collision gives, but leaves out excitation followed by autoionisation. Orbitals of like energies are listed together. Atoms beyond Ne have that basis uncontracted, and SBKJC core potentials, after Huo and Kim (Chem. Phys. Lett. 319, 576). Ionisation from those cores is left out.", "on_G₀W₀'s_levels": "The same sum, on ωB97X-D3(BJ)'s orbitals in that basis, with their binding energies from PySCF's G₀W₀ (density-fitted, by analytic continuation), and with no level moved. Each estimates a band of the photoelectron spectrum, without spin–orbit coupling, though beyond about 20 eV a real band often breaks up into satellites. Levels that DFT puts deeper than 40 eV only keep DFT's energies, and are marked so. A level's make-up is Löwdin's, in the free atoms' orbitals.", "dipole_and_polarisability": "ωB97M-V without its VV10 term, in PySCF, with all electrons in x2c-TZVPPall and diffuse functions. The polarisability is the electronic part alone, from the dipole in small static fields."}, "checks_against_measurements": ["On 13 measured peak cross sections of main-group molecules (etchants, CO2 and halides of Si, Ga, Ge and Sn), BEB on Hartree–Fock's levels is off by a mean of 1.54 Å² (20.6%), and it misses the limits that were set beforehand (20% in values, 50% in their differences, and 85% of those with the right sign). Its mean signed error is -9.8%, and its largest is 3.71 Å². Its differences between related molecules are 38% off, and 10 of the 11 that are clearly not zero have the right sign. On those 13, BEB on G₀W₀'s levels is off by 22.7%, and misses the limits too. On 7 more (alcohols, oxides of nitrogen and C2H2), which are too few to judge, the two are off by 12.5% and 20.6%, or 16.1% and 19.5% with a rough value for SiMe4.", "The rates, and the cross sections away from the peak, aren't checked.", "On 240 measured photoelectron bands up to 20 eV, of 50 small closed-shell molecules with no metal (matched in order), G₀W₀ is off by a mean of 0.24 eV (1.6%) and at most 1.0 eV, which passes the limit of 3% that was set beforehand. On 58 measured first bands of closed shells, many with heavy atoms, G₀W₀ is off by a mean of 0.15 eV (1.3%) and at most 0.5 eV, which passes the limit of 3% that was set beforehand. Radicals' aren't checked.", "On 16 measured polarisabilities (of hydrides, halides, three metallocenes and OsO4), ωB97M-V is off by a mean of 0.31 Å³ (3.6%), which passes the limit of 6% that was set beforehand, as do its trends. It had no case like this one, so this counts as unchecked."], "vertical_ionisation_energy_eV": {"ωB97M-V": 9.93, "PBE0-D3(BJ)": 9.69, "r²SCAN-D4": 9.5, "B2GP-PLYP-D3(BJ)": 9.9, "CCSD(T)": 9.97}, "Hartree–Fock_orbitals_[binding_eV,kinetic_eV,electrons]": [[10.7, 14.9, 4, "moved to the ionisation energy"], [11.5, 19.5, 2], [11.9, 18.1, 6], [12.6, 17.1, 4], [14.3, 14.2, 2], [14.8, 16.6, 4], [18.6, 13.9, 2], [25.3, 10.2, 2], [28.7, 13.5, 4], [29.9, 10.9, 2]], "BEB_cross_section_Å²": {"10 eV": 0.0282, "12 eV": 0.924, "15 eV": 3.97, "20 eV": 9.06, "30 eV": 14.9, "50 eV": 18.8, "70 eV": 18.9, "100 eV": 17.6, "200 eV": 13.0, "500 eV": 7.22, "1000 eV": 4.27}, "its_peak": {"eV": 60, "Å²": 19.1}, "BEB_rate_coefficient_for_Maxwellian_electrons_m³_per_s": {"kT = 2 eV": {"value": 6.1e-16, "with_the_methods'_highest_and_lowest_ionisation_energies": [6e-16, 7.3e-16]}, "kT = 3 eV": {"value": 5e-15, "with_the_methods'_highest_and_lowest_ionisation_energies": [5e-15, 5.6e-15]}, "kT = 5 eV": {"value": 3.2e-14, "with_the_methods'_highest_and_lowest_ionisation_energies": [3.2e-14, 3.4e-14]}, "kT = 10 eV": {"value": 1.5e-13, "with_the_methods'_highest_and_lowest_ionisation_energies": [1.5e-13, 1.6e-13]}}, "on_G₀W₀'s_levels": {"G₀W₀_levels_[binding_eV,kinetic_eV,electrons,make-up]": [[10.2, 15.6, 4, "74% I 5p, 25% Br 4p"], [10.8, 19.8, 2, "100% Br 4p"], [11.3, 18.1, 6, "79% Br 4p"], [11.9, 17.1, 4, "94% Br 4p"], [13.5, 14.2, 2, "39% Br 4p, 29% I 5p"], [13.9, 16.5, 4, "69% Br 4p, 20% Si 3p"], [17.2, 13.9, 2, "41% Br 4p, 27% Si 3s"], [21.9, 10.4, 2, "78% I 5s"], [24.6, 13.7, 4, "86% Br 4s"], [25.5, 10.9, 2, "74% Br 4s"]], "BEB_cross_section_Å²": {"12 eV": 1.1, "15 eV": 4.72, "20 eV": 10.2, "30 eV": 16.6, "50 eV": 20.6, "70 eV": 20.6, "100 eV": 19.0, "200 eV": 14.0, "500 eV": 7.71, "1000 eV": 4.55}, "its_peak": {"eV": 59, "Å²": 20.8}, "BEB_rate_coefficient_for_Maxwellian_electrons_m³_per_s": {"kT = 2 eV": 6.8e-16, "kT = 3 eV": 5.7e-15, "kT = 5 eV": 3.6e-14, "kT = 10 eV": 1.7e-13}, "agreement": "Its first level, at 10.23 eV, is 1% above ωB97M-V's vertical ionisation energy without its spin–orbit shift. Its peak is 9% above that on Hartree–Fock's levels, and its rate at kT = 3 eV is 13% above theirs."}, "in_ωB97M-V": {"dipole_moment_D": 0.31, "mean_polarisability_Å³": 18.1}, "atoms_in_ωB97X-D3(BJ)_Å": "Si 0.000 0.000 0.000; Br 0.548 -2.112 0.120; Br 0.118 0.652 -2.082; Br 1.403 1.171 1.197; I -2.222 0.310 0.822", "run_times": ["ωB97X-D3(BJ) relaxations of a neutral species, with its vibrations, and its single points in four functionals and with spin–orbit coupling, and its ions at that structure, its Hartree–Fock orbitals and its dipole in small fields, in PySCF (5 atoms): 572 s on 8 vCPUs (AMD EPYC).", "ωB97X-D3(BJ) single points of a neutral and its cation, with the neutral's Hartree–Fock orbitals and G0W0 levels, in PySCF (5 atoms): 180 s on 8 vCPUs (AMD EPYC)."]}